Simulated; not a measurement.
{"formula": "Bi12SiO20", "space_group": "I23", "property": "relaxed structure and ground state", "method": {"name": "r²SCAN+rVV10", "program": "dft", "spin_orbit_shift_from": {"band gap": "r²SCAN+rVV10+SOC", "formation energy": "r²SCAN+rVV10+SOC"}, "in_general": "The crystal is relaxed with density functional theory in a plane-wave PAW code, using r²SCAN+rVV10, with spin. That is r²SCAN, a meta-GGA functional, with the nonlocal rVV10 term for dispersion forces. DFT starts from a learned potential's guess (PET-MAD or PET-OMat) where that lies near the starting structure, and from the starting structure too where the guess goes far. A few collinear magnetic orders are tried wherever a moment survives, and the relaxation keeps the starting symmetry unless such an order lowers it. All this is at 0 K, for perfectly ordered crystals, without zero-point energy, spin–orbit coupling or a Hubbard U.", "caveats": ["The edges weren't searched for, so the gap with spin–orbit coupling may be narrower."]}, "structure": {"cell": {"a": 10.07}, "sites": [["Bi", "24f", 0.0152, 0.175, 0.3184], ["Si", "2a", 0, 0, 0], ["O", "8c", 0.1976, 0.1976, 0.1976], ["O", "8c", 0.4055, 0.4055, 0.4055], ["O", "24f", 0.0134, 0.3666, 0.7534]], "relaxed_in": "r²SCAN+rVV10", "starting_structure": "a measured one from the Crystallography Open Database", "before_relaxation": {"space_group": "I23", "cell": {"a": 10.104}, "sites": [["Bi", "24f", 0.0159, 0.1757, 0.3173], ["Si", "2a", 0, 0, 0], ["O", "8c", 0.1965, 0.1965, 0.1965], ["O", "8c", 0.406, 0.406, 0.406], ["O", "24f", 0.0147, 0.3655, 0.7528]]}}, "values": {"volume_Å3_per_atom": 15.47, "density_g_per_cm3": 9.29, "formation_energy_eV_per_atom": -1.533, "cohesive_energy_eV_per_atom": 4.33, "band_gap_eV": 2.85, "least_direct_gap_eV": 3.16, "formation_energy_with_spin_orbit_eV_per_atom": -1.38, "band_gap_with_spin_orbit_eV": 2.54, "magnetic_order": "none"}, "measured": ["Measured at an unlisted temperature: a = 10.104 Å (Appl. Phys. A 74, S1016, 2002; COD 1533225). The relaxed volume is 1.0% smaller. In the measured cell, the relaxed fractional coordinates put every atom within 0.02 Å of its measured place."], "notes_on_the_results": {"notes": ["Relaxed Bi₁₂SiO₂₀: space group I23, 33 atoms in the primitive cell, 15.47 Å³ per atom, 9.29 g/cm³", "Neighbours: Bi has 5 O (3 at 2.08 to 2.22 and 2 at 2.59 to 2.64 Å) [1 more O at 3.04 Å]. Si has 4 O at 1.65 Å [SiO₄ tetrahedron]. O1 has 3 Bi at 2.21 Å. O2 has 1 Si at 1.65 Å and 3 Bi at 2.64 Å. O3 has 3 Bi (1 at 2.08, 1 at 2.22 and 1 at 2.59 Å, the nearest two 119° apart). The shortest Bi–Bi distance is 3.54 Å and Bi–Si 3.66 Å.", "Formation energy: −1.533 eV per atom, from rhombohedral Bi (space group R-3m), Si (space group Fd-3m) and O₂ molecules.", "Magnetism: no moments survive from a start with parallel spins.", "Band gap (r²SCAN+rVV10): 2.85 eV, indirect, from Γ to H. The least direct gap is 3.16 eV, at a point near k = (0.6, 0, 0). Here k is in the reciprocal axes of the conventional cell.", "Band gap in r²SCAN+rVV10, with spin–orbit coupling: 2.54 eV, against 2.85 eV without it. The edges weren't searched for, so the gap with it may be narrower. With it the least direct gap is 2.76 eV.", "In r²SCAN+rVV10 the coupling raises the formation energy by 0.153 eV per atom, to −1.380."]}, "run_times": {"this_calculation": ["The learned potential PET-MAD, first guess at the structure, which DFT may not use (33 atoms): 16 s on 4 vCPUs (AMD EPYC).", "r²SCAN+rVV10 single point (33 atoms, 3×3×3 k-mesh, spin-polarised): 24 s on 16 vCPUs (AMD EPYC).", "r²SCAN+rVV10 single point (33 atoms, 3×3×3 k-mesh): 31 s on 4 vCPUs (Intel Xeon).", "r²SCAN+rVV10 relaxation, 2 runs (33 atoms): 40 s (5×5×5 k-mesh, 2 steps) and 2.4 min (3×3×3 k-mesh, 9 steps) on 16 vCPUs.", "r²SCAN+rVV10 single point with band energies, 3 runs (33 atoms, 3×3×3 k-mesh): from 14 s (bands at 9 k-points) to 54 s (bands at 37 k-points) on 16 vCPUs, summing to 98 s.", "r²SCAN+rVV10+SOC single point with band energies (33 atoms, 3×3×3 k-mesh, bands at 9 k-points): 2.6 min on 16 vCPUs (Intel Xeon).", "Together these used 2.1 vCPU-hours."]}}